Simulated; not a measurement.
{"formula": "In3AlSb4", "space_group": "I-42m", "property": "point defect", "of": {"defect": "Si on Al's site"}, "method": {"name": "HSE06 supercell at one k-point, with the atoms held where r²SCAN+rVV10 left them after a search in PBEsol, and corrected for its size", "program": "VASP 6.6.1, with our DFT code for the band gap and the permittivities, and pydefect 0.10.1 for the correction", "known_error": "Twenty donors' levels were 0.13 eV from measured ones on average, but the eight deeper than 0.1 eV were 0.3 off and the worst 1.2."}, "notes": ["Charges from +1 to −3 were calculated, in a supercell of 48 atoms whose images lie 12.0 Å apart. There, at one mean-value k-point, away from Γ, VASP relaxed 22 defect structures with PBEsol, and then, with r²SCAN+rVV10, the best at each charge that the defect held. A relaxation stops, often at its first step in the second functional, once it is predicted to gain under 4 meV more in the first or 8 meV in the second, and that gain is counted. One that runs out of steps may have up to 50 meV left. The size correction (after Kumagai and Oba) uses a static permittivity of 15.1 to 15.2 by axis.", "Only the nearest neighbours are listed, so longer bonds may be left out.", "A shallow level's depth isn't the hybrid's own, since the model takes its mass and permittivity from the study in r²SCAN.", "The remaining notes are on the crystal's structure and ground state.", "Without spin–orbit coupling, a narrow gap in r²SCAN+rVV10 of a compound of Sb, Te, Hg or Tl can be too wide as well as too narrow.", "With spin–orbit coupling a gap in r²SCAN+rVV10 is usually too narrow, so it needn't be nearer the real one than the gap without."], "structure": {"cell": {"a": 6.425, "c": 12.845}, "sites": [["In", "2a", 0, 0, 0], ["In", "4d", 0, 0.5, 0.25], ["Al", "2b", 0, 0, 0.5], ["Sb", "8i", 0.2395, 0.2395, 0.3792]], "relaxed_in": "r²SCAN+rVV10", "starting_structure": "a guess, made by putting other elements into another crystal's structure, and relaxing or resizing it with learned potentials"}, "values": {"host_band_gap_eV": 0.83, "stable_charges": [1, 0], "transition_levels": [{"charges": "+1/0", "above_valence_band_eV": 0.83, "below_conduction_band_eV": 0.0, "kind": "shallow donor"}]}, "ground_state": {"method": "r²SCAN+rVV10", "program": "our DFT code", "energy_above_hull_meV_per_atom": 1, "magnetic_order": "none"}, "notes_on_the_results": {"notes": ["VASP then ran HSE06 on two of the defect's structures and on the perfect cell, with the atoms held. Those are the states that were stable in r²SCAN or might become so, and the hybrid hasn't tested any other charge. The valence-band top is the perfect cell's highest level, moved by r²SCAN's step from its k-point to the true top, and the gap of 0.8 eV is HSE06's by our DFT code. These values leave out spin–orbit coupling, which narrows the ground state's gap by 0.22 eV.", "As the Fermi level rises through the gap, the defect's charge goes from +1 to 0. (+1/0) is shallow: no deeper state of its electron was found, and a hydrogen-like model with a calculated band mass of 0.065 free-electron masses binds it by under 0.01 eV. No negative state was found to be stable in the gap.", "Counting from the valence-band top, the study from r²SCAN+rVV10's energies, in the same gap, has (+1/0) shallow, under 0.01 eV from the conduction-band bottom by a hydrogen-like model.", "At a charge of +1, it has 4 Sb at 2.62 Å, where Al had 4 Sb at 2.67 Å."]}, "run_times": {"this_property": ["Our DFT code, r²SCAN single point, 2 runs (8 atoms): 7 s (32 k-points) and 11 s (147 k-points) on 4 vCPUs (AMD EPYC).", "Our DFT code, r²SCAN single point with band energies, 3 runs (8 atoms): from 11 s (5×5×5 k-mesh, bands at 3 k-points) to 20 s (5×5×5 k-mesh, bands at 61 k-points) on 4 vCPUs, summing to 48 s.", "Our DFT code, HSE06 single point with band energies (8 atoms, 75 k-points, bands at 1 k-point): 52 s on 16 vCPUs (AMD EPYC).", "Our DFT code, r²SCAN DFPT Γ-point phonons, permittivity and Born charges with their ground state (8 atoms, 147 k-points, further k-points of its own for the field's response): 71 s on 16 vCPUs (AMD EPYC).", "pydefect, finite-size charge corrections, 25 runs: 2 to 3 s each on 4 vCPUs, summing to 55 s.", "Its runs, timed or not, include those on the perfect crystal, and the semilocal search for the defect's structures."]}}